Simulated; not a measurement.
{"title": "H* + H* → H₂(g), at the two atoms of one dimer (Ge–H and Ge–H) on Si(001)-2×1, with its top layer of Ge", "sort": "recombinative desorption", "process": "epitaxy on Si from the vapour, or its doping, pretreatment or contamination", "equation": "H* + H* → H₂(g)", "surface": "Si(001)-2×1, with its top layer of Ge: rows of dimers, eight to a cell. It is clean but for the reacting site. The site is the two atoms of one dimer (Ge and Ge), which each bear H. In the equation, * marks a group on the surface.", "series": [{"series": "recombinative desorption, as the top layers change (reaction: H* + H* → H₂(g); crystal: Si; face: (001)-2×1; cover of the other sites: none; site: the two atoms of one dimer)", "what_changes": "the top layers", "here": "with its top layer of Ge, at the two atoms of one dimer (Ge–H and Ge–H)"}, {"series": "recombinative desorption, as the reaction changes (crystal: Si; face: (001)-2×1; cover of the other sites: none; site: the two atoms of one dimer; top layers: with its top layer of Ge)", "what_changes": "the reaction", "here": "H* + H* → H₂(g), at the two atoms of one dimer (Ge–H and Ge–H)"}, {"series": "recombinative desorption, as the cover of the other sites changes (reaction: H* + H* → H₂(g); crystal: Si; face: (001)-2×1; top layers: with its top layer of Ge; at the two atoms of one dimer (Ge–H and Ge–H))", "what_changes": "the cover of the other sites", "here": "none"}, {"series": "recombinative desorption, as the site changes (reaction: H* + H* → H₂(g); crystal: Si; face: (001)-2×1; cover of the other sites: none; top layers: with its top layer of Ge)", "what_changes": "the site", "here": "at the two atoms of one dimer (Ge–H and Ge–H)"}], "method": {"slab": "The slab has 7 atomic layers, and was built at the bulk's r²SCAN+rVV10 lattice constants. Its lowest two layers are held, as is the underside's ending of H. The top's reconstruction and cover were chosen, and weren't tested against others. For this record DFT relaxed all but the 64 held atoms of the slab's 146 (Ge₁₆Si₉₆H₃₄), in a periodic cell of 15.37 by 15.37 Å at 90° (2.36 nm²) that is 25 Å high.", "dft": "Plane-wave PAW DFT in our DFT code, with a cutoff of 510 eV (around which the plane waves fade out), the single k-point (0.25, 0.25), Gaussian smearing of 0.02 eV and a dipole correction. Each gas is one molecule in a box, at the same cutoff. Structures were converged on r²SCAN+rVV10's own forces, to 0.03 eV/Å unless a doubt says otherwise, by our optimiser, in which a learned potential only chooses the next point. Each energy is then a single point with a search for lower electronic states, magnetic ones included. The values in HSE06-D3(BJ), rev-vdW-DF2 and RPBE are such single points on r²SCAN+rVV10's structures, and not those methods' own minima or saddles. RPBE has no dispersion term, so can put a state that dispersion binds, as it does a large adsorbed molecule, far too high.", "search": "Paths were searched with the potential PET-MAD (PET-MAD-S 1.6, learned from r²SCAN without spin), with D3(BJ) added. From 3 choices of reacting atoms it relaxed 190 poses with the bonds half made, tried to climb from 3 of them to saddles, and drove the bonds from 20 other starts, and found 23 paths, repeats included. 3 of the lowest paths were then tried in DFT. The record gives one that runs downhill from the gas if there is one, and otherwise the lowest, preferring those without side reactions. Each saddle has a negative curvature in DFT, and was followed down on both sides. A lower path, or another reaction altogether, may exist.", "zero_point_terms": "They are harmonic, from the vibrations of 8 atoms at and around the reacting bonds, with all the others held. Each is for r²SCAN+rVV10's own states, and needn't suit a method whose value is between others.", "warnings": "The optimiser's points go through the program's interface for dynamics, which can warn of a trajectory's energy whenever the search jumps to an unrelated structure. A real change of electronic state at a given structure shows against its single point, and is then listed as a doubt."}, "known_errors": ["This sort of step missed our check against measurements. Against 6 measured barriers to the desorption of H₂ from Si, Ge and diamond, and of HCl and HBr from Ge, with zero-point terms added and the lowest of our mechanisms for each, r²SCAN+rVV10 was off by 0.33 eV on average (15% of their mean size), and too high in 4. On the same structures the error was 0.34 eV (15%) in HSE06-D3(BJ), 0.43 eV (19%) in rev-vdW-DF2, 0.49 eV (21%) in RPBE. Of 8 differences over 0.3 eV between those cases, r²SCAN+rVV10 had the right sign in 8, and was off by 0.63 eV (39%) on average. Most of the references rest on desorption peaks with an assumed prefactor, and are uncertain by about 15%. The largest misses, on diamond, are each for one mechanism. ", "In 94 random steps of this kind, a second search with two to four times the tries found a path more than 0.1 eV lower, or one with no barrier, in 6, where barriers averaged 1.0 eV. Six slower ones hadn't ended, and neither search can find a mechanism that wasn't among its routes.", "On our structures, mostly of non-metals, VASP's single points repeated 133 of r²SCAN+rVV10's barriers to 0.008 eV on average (1% of their mean size), and 159 reaction energies to 0.012 eV (1%). A finer k-mesh moved such values by under 0.01 eV on average (under 1%), and by 0.17 eV at most.", "Energies are electronic ones, extrapolated to no smearing, with no zero-point, thermal or entropy terms and no spin–orbit coupling. They hold for this slab and coverage, and the slab's size wasn't varied for this case."], "doubts": ["Some of these results are doubtful; see the notes after them."], "reacting_bonds": {"site_and_mechanism": "the two groups join and leave", "bonds_to_form": ["H145–H146"], "bonds_to_break": ["Ge11–H145", "Ge12–H146"], "pairs_that_the_search_drew_together": ["Ge11–H146"]}, "outcome": "One saddle was found on the path.", "values": [{"quantity": "barrier", "definition": "The energy of the saddle less that of the surface before the step. The path itself starts 0.84 eV above the latter, and no barrier between those two was calculated.", "eV": {"r²SCAN+rVV10": 2.01, "HSE06-D3(BJ)": 2.02, "rev-vdW-DF2": 1.78, "RPBE": 1.81}, "agreement": "The slab's 3 methods with dispersion span 0.24 eV, or 12% of r²SCAN+rVV10's value.", "zero_point_term_to_add_eV": {"r²SCAN+rVV10": -0.11}}, {"quantity": "reverse barrier", "definition": "The energy of the saddle less that of the path's end.", "eV": {"r²SCAN+rVV10": 0.81, "HSE06-D3(BJ)": 0.88, "rev-vdW-DF2": 0.93, "RPBE": 1.01}, "agreement": "The slab's 3 methods with dispersion span 0.12 eV, or 15% of r²SCAN+rVV10's value.", "zero_point_term_to_add_eV": {"r²SCAN+rVV10": -0.02}}, {"quantity": "reaction energy", "definition": "The energy of the products apart less that of the surface before the step. It's negative where the step releases energy. The surface after is the lowest of 3 relaxed forms.", "eV": {"r²SCAN+rVV10": 1.27, "HSE06-D3(BJ)": 1.26, "rev-vdW-DF2": 0.92, "RPBE": 0.76}, "agreement": "The slab's 3 methods with dispersion agree on the sign, and span 0.35 eV, or 28% of r²SCAN+rVV10's value. RPBE, without dispersion, has the same sign as r²SCAN+rVV10.", "zero_point_term_to_add_eV": {"r²SCAN+rVV10": -0.14}}, {"quantity": "reaction energy before anything leaves", "definition": "The energy of the path's end less that of the surface before the step.", "eV": {"r²SCAN+rVV10": 1.2, "HSE06-D3(BJ)": 1.14, "rev-vdW-DF2": 0.85, "RPBE": 0.79}, "agreement": "The slab's 3 methods with dispersion agree on the sign, and span 0.35 eV, or 29% of r²SCAN+rVV10's value. RPBE, without dispersion, has the same sign as r²SCAN+rVV10.", "zero_point_term_to_add_eV": {"r²SCAN+rVV10": -0.09}}, {"quantity": "desorption energy of what leaves", "definition": "The energy of the products apart less that of the path's end. It includes the surface's relaxation afterwards, and no barrier to it was searched for.", "eV": {"r²SCAN+rVV10": 0.08, "HSE06-D3(BJ)": 0.11, "rev-vdW-DF2": 0.07, "RPBE": -0.03}, "agreement": "The slab's 3 methods with dispersion agree on the sign, and span 0.04 eV.", "zero_point_term_to_add_eV": {"r²SCAN+rVV10": -0.05}}], "rate_constants": {"about": "log₁₀ of rates in s⁻¹ over one saddle at one site, by harmonic transition-state theory. Each takes its method's energies, and r²SCAN+rVV10's quantum vibrations of the atoms that the zero-point terms cover, with those under 50 cm⁻¹ raised to that. The spread is that of the methods with dispersion. It isn't the whole error, since tunnelling, other paths, anharmonic motion and the other atoms' entropy are left out. None is given where a barrier is too low for the theory, or from a molecule that the method binds by under 3kT. They haven't been checked against measurements, and aren't rates of growth or etching.", "tables": [{"of": "From the surface before the step over the saddle.", "rates": [{"celsius": 400, "log10_per_second": {"r²SCAN+rVV10": -0.9, "HSE06-D3(BJ)": -0.9, "rev-vdW-DF2": 0.8, "RPBE": 0.6}, "spread_in_decades": 1.7}, {"celsius": 600, "log10_per_second": {"r²SCAN+rVV10": 2.5, "HSE06-D3(BJ)": 2.4, "rev-vdW-DF2": 3.8, "RPBE": 3.6}, "spread_in_decades": 1.4}, {"celsius": 800, "log10_per_second": {"r²SCAN+rVV10": 4.6, "HSE06-D3(BJ)": 4.5, "rev-vdW-DF2": 5.7, "RPBE": 5.5}, "spread_in_decades": 1.2}, {"celsius": 1000, "log10_per_second": {"r²SCAN+rVV10": 6.0, "HSE06-D3(BJ)": 6.0, "rev-vdW-DF2": 6.9, "RPBE": 6.8}, "spread_in_decades": 0.9}]}]}, "states": {"about": "All of these are r²SCAN+rVV10's, unless a key names another method. An atom's number is its place in the cell, and a bonded neighbour is any atom within about 1.3 times the sum of the covalent radii, which at a saddle can be a mere contact. Energies count from the surface before the step, with any arriving gas far away. An imaginary wavenumber is from DFT's curvature along a direction that the optimiser's model gave, so its size is a lower limit. Stiff vibrations are the harmonic ones above 1300 cm⁻¹, of the atoms around the reacting bonds alone. Bader's charges are left out where their basins were doubtful, and on a slab with covalent bonds between like atoms, where their signs can mislead. Löwdin's are on another scale, and are too positive by the electrons that their orbitals miss, as their mean shows. A slab's gap and edges are those of the whole thin slab at its k-points, surface states and underside included, so they aren't the material's own. Those points omit Γ, so they can overstate even the slab's gap, and serve only to compare states. Where a molecule has no bound empty level, its LUMO is a state of its box. The dipole is the whole cell's, and is positive where its positive end is on top.", "in_order": [{"state": "the surface before the step", "is": "a minimum", "energy_eV": 0.0, "lengths_Å": {"H145–H146": 3.6, "Ge11–H145": 1.53, "Ge12–H146": 1.54, "Ge11–H146": 3.3}, "stiff_vibrations_per_cm": [2058, 2071], "bonded_neighbours_Å": {"Ge11": "H145 1.53, Si23 2.39, Si27 2.39, Ge12 2.49", "Ge12": "H146 1.54, Si24 2.39, Si28 2.39, Ge11 2.49", "H145": "Ge11 1.53", "H146": "Ge12 1.54"}, "loewdin_charges_e": {"Ge11": 0.07, "Ge12": 0.06, "H145": -0.01, "H146": -0.01, "mean of all atoms": 0.04}, "gap_eV": {"r²SCAN+rVV10": 0.9, "HSE06-D3(BJ)": 1.32}, "band_edges_from_the_vacuum_eV": {"r²SCAN+rVV10": {"highest_filled": -5.32, "lowest_empty": -4.42}, "HSE06-D3(BJ)": {"highest_filled": -5.49, "lowest_empty": -4.17}}, "dipole_e_Å": -0.04}, {"state": "the path's start", "is": "a minimum", "energy_eV": 0.84, "lengths_Å": {"H145–H146": 2.4, "Ge11–H145": 1.77, "Ge12–H146": 1.54, "Ge11–H146": 4.11}, "other_bonds_since_the_reactants": "Ge12–H145 formed, and Ge11–Ge12 parted"}, {"state": "the saddle", "is": "a saddle", "energy_eV": 2.01, "lengths_Å": {"H145–H146": 1.08, "Ge11–H145": 1.98, "Ge12–H146": 1.7, "Ge11–H146": 3.01}, "angles_deg": {"Ge11–H145–H146": 159, "Ge12–H146–H145": 76}, "imaginary_wavenumber_per_cm": 1157, "stiff_vibrations_per_cm": [1634], "bonded_neighbours_Å": {"Ge11": "Si27 2.44, Si23 2.44, Ge12 2.69", "Ge12": "H146 1.70, H145 1.78, Si28 2.38, Si24 2.38, Ge11 2.69", "H145": "Ge12 1.78", "H146": "Ge12 1.70"}, "loewdin_charges_e": {"Ge11": -0.18, "Ge12": 0.11, "H145": 0.14, "H146": 0.04, "mean of all atoms": 0.04}, "gap_eV": {"r²SCAN+rVV10": 0.93, "HSE06-D3(BJ)": 1.32}, "dipole_e_Å": -0.02}, {"state": "the path's end", "is": "a minimum", "energy_eV": 1.2, "lengths_Å": {"H145–H146": 0.75, "Ge11–H145": 3.74, "Ge12–H146": 2.81, "Ge11–H146": 4.23}, "stiff_vibrations_per_cm": [4338], "bonded_neighbours_Å": {"Ge11": "Si27 2.46, Si23 2.46, Ge12 2.52", "Ge12": "Si28 2.37, Si24 2.37, Ge11 2.52", "H145": "H146 0.75", "H146": "H145 0.75"}, "loewdin_charges_e": {"Ge11": -0.15, "Ge12": 0.19, "H145": 0.05, "H146": 0.05, "mean of all atoms": 0.04}, "gap_eV": {"r²SCAN+rVV10": 0.89, "HSE06-D3(BJ)": 1.31}, "dipole_e_Å": -0.03}, {"state": "the surface after the step", "is": "a minimum", "bonded_neighbours_Å": {"Ge11": "Si23 2.45, Si27 2.45, Ge12 2.51", "Ge12": "Si24 2.37, Si28 2.37, Ge11 2.51"}, "loewdin_charges_e": {"Ge11": -0.15, "Ge12": 0.18, "mean of all atoms": 0.04}, "gap_eV": {"r²SCAN+rVV10": 0.88, "HSE06-D3(BJ)": 1.3}, "band_edges_from_the_vacuum_eV": {"r²SCAN+rVV10": {"highest_filled": -5.35, "lowest_empty": -4.47}, "HSE06-D3(BJ)": {"highest_filled": -5.5, "lowest_empty": -4.21}}, "dipole_e_Å": -0.07}, {"state": "the leaving gas", "is": "a molecule of H₂", "lengths_Å": {"H145–H146": 0.74}, "stiff_vibrations_per_cm": [4431], "bonded_neighbours_Å": {"H145": "H146 0.74", "H146": "H145 0.74"}, "loewdin_charges_e": {"H145": 0.04, "H146": 0.04, "mean of all atoms": 0.04}, "homo_lumo_gap_eV": {"r²SCAN+rVV10": 10.91, "HSE06-D3(BJ)": 11.49}}]}, "structures": {"about": "Positions in Å of the reacting groups and the atoms that hold them, with the vacuum along +z. The slab is periodic in its plane, so two bonded atoms may be printed a cell apart. The minima and saddles are r²SCAN+rVV10's.", "the path's start": "Ge11 7.92 7.69 15.42; Ge12 11.28 7.69 14.96; Si23 7.77 5.87 13.77; Si24 11.45 5.63 13.78; Si27 7.77 9.50 13.77; Si28 11.45 9.74 13.78; H145 9.68 7.69 15.49; H146 11.91 7.69 16.37", "the saddle": "Ge11 8.24 7.69 15.32; Ge12 10.85 7.69 14.68; Si23 7.79 5.86 13.78; Si24 11.43 5.57 13.76; Si27 7.79 9.52 13.78; Si28 11.43 9.81 13.76; H145 9.99 7.69 16.24; H146 11.07 7.69 16.37", "the path's end": "Ge11 8.22 7.69 15.41; Ge12 10.61 7.69 14.61; Si23 7.77 5.90 13.79; Si24 11.46 5.64 13.78; Si27 7.77 9.48 13.79; Si28 11.46 9.74 13.78; H145 11.47 7.71 17.25; H146 12.16 7.72 16.95"}, "notes_on_the_results": {"doubts": ["As relaxed, the path's start differs from the surface as it was built and described: it has lost 1 Ge–Ge bond.", "The path's start lies 0.84 eV above the surface before the step. No path up to it was converged, so a higher saddle may lie there.", "By the path's start, Ge11–Ge12 parted too. The equation doesn't show that, and the energies include it."]}, "run_times": ["relaxations with the learned potential PET-MAD and D3(BJ) (146 atoms): 24 s on 8 vCPUs (Intel Xeon).", "r²SCAN+rVV10 relaxation in our DFT code, with the learned potential PET-MAD choosing the steps, 5 runs (144 to 146 atoms): 45 to 104 s each on 16 vCPUs (AMD EPYC, Intel Xeon).", "r²SCAN+rVV10 single point in our DFT code, with a search for lower electronic states, 9 runs (144 to 146 atoms): 72 to 1,213 s each on 16 vCPUs (AMD EPYC, Intel Xeon).", "search for the step's paths with the learned potential PET-MAD and D3(BJ) (146 atoms): 1,471 s on 16 vCPUs (AMD EPYC).", "r²SCAN+rVV10 search for saddles and their ends in our DFT code, with the learned potential PET-MAD choosing the steps (146 atoms): 1,585 s on 16 vCPUs (Intel Xeon).", "r²SCAN+rVV10 relaxation of a molecule in our DFT code, with the learned potential PET-MAD choosing the steps (2 atoms): 40 s on 8 vCPUs (Intel Xeon).", "r²SCAN+rVV10 single point of a molecule in our DFT code, with a search for lower electronic states (2 atoms): 35 s on 8 vCPUs (Intel Xeon).", "rev-vdW-DF2 single point of a molecule in our DFT code, with a search for lower electronic states (2 atoms): 12 s on 8 vCPUs (Intel Xeon).", "RPBE single point of a molecule in our DFT code, with a search for lower electronic states (2 atoms): 7 s on 8 vCPUs (Intel Xeon).", "HSE06-D3(BJ) single point of a molecule in our DFT code, with a search for lower electronic states (2 atoms): 11 s on 8 vCPUs (Intel Xeon).", "rev-vdW-DF2 single point in our DFT code, with a search for lower electronic states (146 atoms): 73 s on 16 vCPUs (AMD EPYC).", "RPBE single point in our DFT code, with a search for lower electronic states (146 atoms): 58 s on 16 vCPUs (AMD EPYC).", "HSE06-D3(BJ) single point in our DFT code, with a search for lower electronic states (146 atoms): 24 s on one H200.", "rev-vdW-DF2 single points on 3 structures in our DFT code, with a search for lower electronic states (146 atoms): 424 s on 16 vCPUs (AMD EPYC).", "RPBE single points on 3 structures in our DFT code, with a search for lower electronic states (146 atoms): 280 s on 16 vCPUs (Intel Xeon).", "HSE06-D3(BJ) single points on 3 structures in our DFT code, with a search for lower electronic states (146 atoms): 1,723 s on 16 vCPUs (AMD EPYC).", "r²SCAN+rVV10 force constants by finite differences in our DFT code, 4 runs (144 to 146 atoms): 635 to 881 s each on 16 vCPUs (AMD EPYC, Intel Xeon).", "r²SCAN+rVV10 force constants by finite differences in our DFT code (2 atoms): 32 s on 8 vCPUs (Intel Xeon)."]}